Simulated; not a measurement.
{"property": "core-level binding energies and their shifts (XPS)", "surface": "hydroxylated monoclinic HfO₂(-111), with 2.3 terminal OH and 2.3 bridging OH per nm²", "species": "SiH3Cl (chlorosilane), after a reaction on the surface. It is split into SiH3 (bonded to the surface's Hf and O) and Cl (bonded to the surface's Hf). Within the adsorbate 1 Si–Cl bond opened.", "structure_from": "r²SCAN+rVV10 in our DFT code relaxed it, after a search with a learned potential. That search was for the whole adsorbate and met this product on the way, so other products may lie lower, and the barrier to it wasn't calculated. In that functional it lies at -1.84 eV from the clean slab and the free adsorbate.", "series": ["Core levels of the products of the adsorption of the chlorosilanes on hydroxylated monoclinic HfO₂(-111), with 2.3 terminal OH and 2.3 bridging OH per nm², changing the number of Cl", "Core levels of the products of the adsorption of SiH3Cl on hydroxylated crystalline oxides, changing the oxide", "Core levels of the products of the adsorption of SiH3Cl on the metals, nitrides and oxides that meet in selective deposition, changing the surface", "Core levels of the products of the adsorption of SiH3Cl on monoclinic HfO₂(-111), changing how the surface is ended"], "slab": "The slab was cut from the bulk crystal, with 3 trilayers, of which the lowest is held. Water was split on it, at places that were sought with the learned potential PET-MAD and ranked in r²SCAN+rVV10. Its back has the same ending, which is held too. Here its cell has 15 H, 78 O, 36 Hf, Si and Cl in all, on 1.31 nm², which makes 0.76 of the added species per nm². A terminal OH can lean over to bridge two Hf at almost no change of energy, so an adsorbate can move it. On the like face of ZrO₂ every OH is bridging.", "definition": "A binding energy is the energy that takes one electron out of that atom's core shell, with the other electrons relaxed and the nuclei held, as in the main line of an X-ray photoelectron spectrum (XPS). It counts from the clean face's vacuum level, with the substrate's own lines held where they are on the clean face, as spectra are aligned in practice. A measured spectrum counts from the sample's Fermi level, and so lies several eV lower, so it's the distances between the lines here, the substrate's included, that compare with one. A shift is this line less the other, so that a positive one is a higher binding energy. Its initial-state part is the change in the depth of the shell's Kohn–Sham level without a hole, and its final-state part is the rest, which is negative where the hole is better screened. Satellites, multiplets and vibrations are left out.", "method": "Plane-wave PAW DFT in VASP 6.6.1, in r²SCAN, HSE06 and PBEsol, all on that one structure, with a cutoff of 450 eV, real-space projectors, Gaussian smearing of 0.05 eV, the Γ point, and the Coulomb kernel cut off across the vacuum. The PAW files are H, O, Hf_sv_GW, Si_GW and Cl_GW. Each energy is the difference of two self-consistent total energies, with and without the hole (ΔSCF). The hole is spherical and has no spin, and the rest of the core is frozen. The runs have no spin. The electron leaves the slab. Our own classical correction turns the thin slab, with a hole in every cell, into a thick solid with one hole. It treats the hole as a charge in a layered dielectric (after Komsa and Pasquarello, Phys. Rev. Lett. 110, 095505, 2013), whose permittivity is the slab's own answer to a field in r²SCAN. With a hole the bands' fillings are held, with few or no empty bands, so VASP's warnings of too few bands and of their order are expected. The energy is minimised until a step gains under 3 meV, or for at most 16 steps (twice, if those still gain over 30), in PBEsol from the ground state's orbitals, and then in each other functional from the last one's. That aims at the state which grows out of the ground state, though where the hole pulls an empty level down, electrons can drift into it. Charges are Bader's, from critic2, and count the hole's own. They're only a rough guide to a shift, since a hole makes its atom's basin swell, and the border between two atoms of one element moves easily. So a species' gain of Bader electrons overstates what the hole draws from the slab, most of all where its atom is bonded to the surface. A bond here is a distance within about 0.4 Å of the sum of two covalent radii. For H that is 0.3 Å, so a line's fragment may be named without an H that bridges to the surface.", "scale": "The calculation gives only differences, so each functional is made to match one measured line of each element, which no shift depends on: Si 2p3/2 at 107.1 eV in SiH4 gas (our estimate from the 107.3 eV that Ozaki et al., 2016 give for Si 2p, which we take for the doublet's centre); Cl 2p3/2 at 207.39 eV in HCl gas (as given by Beach, 1985); Hf 4f7/2 at 14.2 eV from the Fermi level in hafnium (as given by the X-Ray Data Booklet), with HSE06 made to match r²SCAN on HfCl4 gas instead; O 1s at 539.9 eV in H2O gas (as given by Ozaki et al., 2016). ", "known_errors": "Our lab check was on OH, water and small molecules on oxides, half of them on TiO₂. r²SCAN missed 14 measured shifts between two lines of one element in one sample by 0.30 eV on average, or 11% of their mean size (HSE06 by 0.31 eV and PBEsol by 0.29 eV), and by 1.1 at most, and had the right sign in 14 of the 14 of 0.2 eV or more. It missed 4 distances between lines of unlike elements by 0.34 eV on average, or 0.16% (HSE06 by 0.26 eV and PBEsol by 0.53 eV), and by 0.5 at most. That met our own marks. It had no case like this one, with such a species on this sort of substrate, so these values' errors may be larger. A transition metal's own line in a compound is less sure: r²SCAN missed 6 measured shifts of Ti, Cr, Fe and Co between gases by 0.45 eV on average, or 18% (HSE06 by 0.30 eV). The scale of Hf is set in a metallic crystal, and carries over to other materials less well. On such scales r²SCAN's binding energies of gases were off from measurements by -0.1 to +0.1 eV for Sn, -1.2 to -0.3 eV for Ti, -1.1 to -0.3 eV for Cr, +0.3 to +0.4 eV for Fe and +0.2 to +0.9 eV for Co (at most 0.3%), and no other element was tested. A distance between such a line and another element's has that error too, and shifts between like compounds should be surer. On the molecules by which we chose the PAW files, r²SCAN's shifts differed on average from those of all-electron PySCF, whose whole core relaxes, by 0.18 eV for Si (7%; 6 molecules; 0.11 eV in the final-state part alone), 0.09 eV for Cl (3%; 7 molecules; 0.03 eV in the final-state part alone), 0.04 eV for Hf (2%; 3 molecules; 0.25 eV in the final-state part alone) and 0.03 eV for O (2%; 8 molecules; 0.05 eV in the final-state part alone). In tests on a few insulators and semiconductors, a line moved by 0.03 eV on average and 0.16 at most with the holes twice as far apart, at the same coverage (21 holes, in PBEsol); by 0.03 eV on average and 0.10 at most with a thicker slab (9 holes, in PBEsol); by 0.01 eV on average and 0.08 at most with a finer k-mesh (15 holes, in PBEsol); by 0.03 eV on average and 0.13 at most with a cutoff of 600 eV and exact projectors (9 holes, in r²SCAN). Between our thin slabs of one compound, the distance of the substrate's own lines from each other varies by up to about 0.4 eV (0.7 in SrTiO₃). No shift of a surface species from a free molecule was checked against measurements, and such a one also has the error of the face's vacuum level. The lines are for this coverage, and include the field of the species in the other cells. In three PBEsol tests outside metals, a quarter of the coverage moved a line by 0.14 to 0.37 eV, or 14 to 27% of the species' change to the vacuum level. A line also depends on its structure: bonds 0.02 Å shorter moved one molecule's Hf 4f by 0.22 eV.", "substrate": {"about": "Its own lines are of a hole on one atom near the clean slab's middle, which is only 5 Å under its outermost atoms, moved by their initial-state shifts to the mean of that element's atoms there.", "binding_energy_eV": {"Hf 4f7/2": {"r²SCAN": 21.33, "HSE06": 21.31, "PBEsol": 20.97}, "O 1s": {"r²SCAN": 535.2, "HSE06": 535.2, "PBEsol": 535.35}}, "standard_deviation_of_those_atoms'_levels_in_r²SCAN_eV": {"Hf": 0.05, "O": 0.21}, "electronic_permittivity_in_the_slab's_middle_in_r²SCAN": 4.5, "change_of_the_vacuum_level_from_the_clean_face's_in_r²SCAN_eV": 0.52}, "lines": [{"line": "Si 2p3/2", "atom": "Si1", "which_is": "Si in SiH3, bonded to 3 H, and to 2 O of the surface", "atoms_like_it_with_itself": 1, "bond_lengths_ang": {"H": [1.5, 1.5, 1.57], "surface O": [1.73, 1.83]}, "height_over_the_clean_face's_outermost_heavy_atom_ang": 0.6, "binding_energy_eV": {"r²SCAN": 106.64, "HSE06": 106.71, "PBEsol": 106.48}, "shifts": [{"from": "free SiH3Cl's Si bonded to 3 H and Cl", "eV": {"r²SCAN": -1.41, "HSE06": -1.35, "PBEsol": -1.52}, "initial-state_part_in_r²SCAN_eV": 0.12, "final-state_part_in_r²SCAN_eV": -1.53}], "in_r²SCAN": {"bader_charge_without_and_with_the_hole_e": [2.88, 2.3], "species'_gain_of_bader_electrons_with_the_hole": 0.43, "correction_for_the_hole's_images_already_included_eV": 2.57}}, {"line": "Cl 2p3/2", "atom": "Cl2", "which_is": "Cl, bonded to Hf of the surface", "atoms_like_it_with_itself": 1, "bond_lengths_ang": {"surface Hf": [2.54]}, "hydrogen_bonds": ["accepted from O, 2.13 Å from the H"], "height_over_the_clean_face's_outermost_heavy_atom_ang": 0.8, "binding_energy_eV": {"r²SCAN": 202.79, "HSE06": 202.77, "PBEsol": 202.87}, "shifts": [{"from": "free SiH3Cl's Cl bonded to Si", "eV": {"r²SCAN": -3.47, "HSE06": -3.46, "PBEsol": -3.41}, "initial-state_part_in_r²SCAN_eV": -1.75, "final-state_part_in_r²SCAN_eV": -1.72}], "in_r²SCAN": {"bader_charge_without_and_with_the_hole_e": [-0.72, 0.04], "species'_gain_of_bader_electrons_with_the_hole": 0.21, "correction_for_the_hole's_images_already_included_eV": 2.57}}, {"line": "Hf 4f7/2", "atom": "Hf3", "which_is": "surface Hf bonded to 6 O, and to Cl of the species", "atoms_like_it_with_itself": 1, "bond_lengths_ang": {"O": [2.12, 2.13, 2.13, 2.14, 2.18, 2.27], "species Cl": [2.54]}, "height_over_the_clean_face's_outermost_heavy_atom_ang": -1.7, "binding_energy_eV": {"r²SCAN": 21.43, "HSE06": 21.41, "PBEsol": 21.06}, "shifts": [{"from": "the substrate's own line", "eV": {"r²SCAN": 0.1, "HSE06": 0.1, "PBEsol": 0.09}, "initial-state_part_in_r²SCAN_eV": 0.06, "final-state_part_in_r²SCAN_eV": 0.04}], "in_r²SCAN": {"bader_charge_without_and_with_the_hole_e": [2.65, 2.77], "correction_for_the_hole's_images_already_included_eV": 2.31}}, {"line": "O 1s", "atom": "O4", "which_is": "surface O bonded to 3 Hf, and to Si of the species", "atoms_like_it_with_itself": 1, "bond_lengths_ang": {"Hf": [2.24, 2.26, 2.34], "species Si": [1.83]}, "height_over_the_clean_face's_outermost_heavy_atom_ang": -1.2, "binding_energy_eV": {"r²SCAN": 535.75, "HSE06": 535.75, "PBEsol": 535.84}, "shifts": [{"from": "the substrate's own line", "eV": {"r²SCAN": 0.54, "HSE06": 0.56, "PBEsol": 0.49}, "initial-state_part_in_r²SCAN_eV": 0.25, "final-state_part_in_r²SCAN_eV": 0.29}], "in_r²SCAN": {"bader_charge_without_and_with_the_hole_e": [-1.48, -0.9], "correction_for_the_hole's_images_already_included_eV": 2.36}}, {"line": "Hf 4f7/2", "atom": "Hf5", "which_is": "surface Hf bonded to 6 O and H", "atoms_like_it_with_itself": 1, "bond_lengths_ang": {"O": [1.99, 2.04, 2.13, 2.14, 2.19, 2.34], "H": [2.1]}, "height_over_the_clean_face's_outermost_heavy_atom_ang": -1.6, "binding_energy_eV": {"r²SCAN": 21.51, "HSE06": 21.51, "PBEsol": 21.13}, "shifts": [{"from": "the substrate's own line", "eV": {"r²SCAN": 0.18, "HSE06": 0.2, "PBEsol": 0.16}, "initial-state_part_in_r²SCAN_eV": 0.1, "final-state_part_in_r²SCAN_eV": 0.08}], "in_r²SCAN": {"bader_charge_without_and_with_the_hole_e": [2.62, 2.73], "correction_for_the_hole's_images_already_included_eV": 2.32}}, {"line": "O 1s", "atom": "O6", "which_is": "surface O bonded to H and Hf, and to Si of the species", "atoms_like_it_with_itself": 1, "bond_lengths_ang": {"H": [0.99], "Hf": [2.18], "species Si": [1.73]}, "hydrogen_bonds": ["donated to Cl, 2.13 Å from the H"], "height_over_the_clean_face's_outermost_heavy_atom_ang": 0.1, "binding_energy_eV": {"r²SCAN": 537.73, "HSE06": 537.72, "PBEsol": 537.7}, "shifts": [{"from": "the substrate's own line", "eV": {"r²SCAN": 2.53, "HSE06": 2.52, "PBEsol": 2.35}, "initial-state_part_in_r²SCAN_eV": 1.41, "final-state_part_in_r²SCAN_eV": 1.12}], "in_r²SCAN": {"bader_charge_without_and_with_the_hole_e": [-1.46, -0.93], "correction_for_the_hole's_images_already_included_eV": 2.49}}], "agreement_of_the_functionals": {"shifts_whose_sign_they_agree_on": 5, "shifts_whose_sign_they_disagree_on": 0, "other_shifts_within_0.1_eV_of_zero_in_one_or_more": 1, "their_mean_span": "0.09 eV, or 6% of the shifts' mean size"}, "clean_face's_top_atoms'_binding_energies_in_r²SCAN_eV": ["O bonded to H and Hf, 0.0 Å deep: 535.96", "Hf bonded to 7 O, 1.9 Å deep: 21.28", "Hf bonded to 7 O, 2.2 Å deep: 21.59", "O bonded to H and 2 Hf, 0.6 Å deep: 536.22", "O bonded to 3 Hf, 1.3 Å deep: 534.75", "O bonded to 3 Hf, 1.2 Å deep: 535.15", "Hf bonded to 6 O, 1.9 Å deep: 21.52", "O bonded to 4 Hf, 2.8 Å deep: 535.51", "O bonded to 3 Hf, 2.0 Å deep: 534.75", "O bonded to 3 Hf, 1.7 Å deep: 535.11", "O bonded to 3 Hf, 3.2 Å deep: 535.19"], "structure": {"about": "In Å, with z along the outward normal. The atoms with lines are numbered, and the rest of the species and the slab's nearest atoms follow.", "cell_ang": [[11.87, 0.0, 0.0], [-4.945, 11.033, 0.0], [0.0, 0.0, 23.0]], "atoms": ["Si1 0.00 0.00 0.00", "Cl2 -4.31 1.31 0.20", "Hf3 -4.80 1.39 -2.30", "O4 0.30 -0.30 -1.78", "Hf5 1.37 1.74 -2.20", "O6 -1.66 -0.02 -0.49", "H 0.70 1.38 -0.24", "H -0.31 0.43 1.41", "H 0.71 -1.28 0.32", "H -2.39 0.38 0.03", "O 2.59 3.27 -2.55", "O 2.25 0.66 -3.69", "O -4.74 1.11 -4.40", "O -2.76 1.97 -2.48", "O -6.05 -0.26 -1.79", "O 3.06 0.89 -1.23", "O -0.41 1.69 -3.38", "O -5.21 3.47 -1.96", "O -3.64 -0.44 -2.45", "Hf -1.73 0.15 -2.67", "O 0.26 3.58 -1.76", "Hf 0.85 -2.35 -2.50", "O -6.85 1.82 -3.17", "H -2.76 -2.27 -0.62", "O -1.22 -1.83 -3.22", "H 3.58 1.61 -0.79", "O 2.82 -1.75 -2.28", "H -6.74 3.08 -0.03", "O -3.26 -2.85 -1.19", "Hf 4.05 -0.16 -2.80", "Hf 1.49 5.10 -2.51", "Hf -4.95 -2.04 -2.26", "Hf -7.27 3.79 -2.50"]}, "run_times": ["the ground state of a slab in VASP, in PBEsol and then r²SCAN and then HSE06, with its answer to a field (131 atoms): 3,814 s on 16 vCPUs (AMD EPYC).", "a core hole of a slab in VASP, in PBEsol and then r²SCAN and then HSE06, 6 runs (131 atoms): 1,676 to 3,189 s each on 16 vCPUs (AMD EPYC, Intel Xeon)."]}